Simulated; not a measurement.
{"formula": "Cs3TlPu2Cl9", "space_group": "C2/m", "property": "magnetic ground state among collinear orders", "method": {"name": "r²SCAN+U (U = 1 eV on Pu)", "program": "dft", "known_error": "Our tests don't give its error for the magnetic order of a compound of Np or Pu, and it can choose the wrong order, or give one to a crystal that really has none."}, "notes": ["The moments are spins alone, and a site's is that within a sphere whose radius is about 0.4 of its atom's shortest bond.", "The values with spin–orbit coupling rest on a further run, with no atom moved and the spins started along c. All the others leave it out. A small change in an actinide's spin doesn't show that the coupling matters little.", "The polarisation is averaged over about 0.1 eV.", "The moments on plutonium are the spins alone, without the orbital moment, which opposes the spin and is usually as large or larger. The real moments on plutonium, and their order, may be quite different, and in many such metals they vanish. With five 5f electrons plutonium's real moment is about 1 μB at most, and with six it is zero, so a larger spin here doesn't mean a larger real moment."], "caution": "Some of these results are doubtful; see the notes after them.", "values": {"magnetic_order": "ferromagnetic", "kind_of_order_is_decided_in_this_method": false, "net_moment_μB_per_formula_unit": 11.0, "magnetisation_T": 0.23, "site_moments_μB": {"Pu": 5.07}, "spin_polarisation_at_fermi_level_percent": 100, "whole_band_gap_of_the_insulating_spin_eV": 4.85, "with_spin_orbit": {"sizes_of_spin_moments_μB": {"Pu": 4.91}, "net_spin_moment_μB_per_formula_unit": 10.71}, "without_it_on_the_same_k_points": {"sizes_of_spin_moments_μB": {"Pu": 5.07}, "net_spin_moment_μB_per_formula_unit": 11.0}, "list_of_orders": [{"order": "parallel spins", "energy_meV_per_magnetic_atom": 0}, {"order": "spins opposed in none of the Pu–Pu pairs at 5.61 Å, none at 5.72 Å and all at 8.08 Å", "energy_meV_per_magnetic_atom": 0.7}, {"order": "spins opposed in none of the Pu–Pu pairs at 5.61 Å, half at 5.72 Å and none at 8.08 Å", "energy_meV_per_magnetic_atom": 2.4}, {"order": "spins opposed in none of the Pu–Pu pairs at 5.61 Å, half at 5.72 Å and all at 8.08 Å", "energy_meV_per_magnetic_atom": 3.6}, {"order": "spins opposed in all of the Pu–Pu pairs at 5.61 Å, all at 5.72 Å and none at 8.08 Å", "energy_meV_per_magnetic_atom": 29}]}, "structure": {"cell": {"a": 13.536, "b": 7.928, "c": 10.356, "beta": 91.75}, "sites": [["Cs", "2a", 0, 0, 0], ["Cs", "4i", 0.3241, 0, 0.6844], ["Tl", "2c", 0, 0, 0.5], ["Pu", "4i", 0.3393, 0, 0.165], ["Cl", "2b", 0, 0.5, 0], ["Cl", "4e", 0.25, 0.25, 0], ["Cl", "4i", 0.2046, 0, 0.3589], ["Cl", "8j", 0.0562, 0.2468, 0.7173]], "relaxed_in": "r²SCAN+U (U = 1 eV on Pu)", "starting_structure": "a calculated one from the Alexandria database"}, "ground_state": {"method": "r²SCAN+U", "program": "dft", "energy_above_hull_meV_per_atom": 56}, "notes_on_the_results": {"notes": ["By their coarse meshes of k-points, the list's energies can be several meV off.", "The crystal's relaxation moved far from the starting structure.", "The crystal's relaxation began in space group P-3m1 with 15 atoms in the primitive cell, and didn't keep that symmetry.", "The magnetic order is undecided, since the lowest states are too close to rank with confidence. One of them has opposed spins and no net moment, and the values are for another. The pairs that Cl bridges at over 140° are Pu–Cl–Pu at 5.61 Å (180°) and 5.72 Å (180°).", "This is the lowest state found from 13 collinear starts. The list's distances and energies, per Pu, are from rougher runs with fewer k-points, on the structure relaxed from parallel spins. With the full k-points, and relaxed only where that promised a gain, the best other state lies 0.1 meV per Pu higher. The list leaves out further states, from +7.3 up.", "The electrons with a U may settle in several states, and this is the lowest that a search found in this cell. The orbitals with a U have less symmetry than the starting structure, and the atoms were free to follow. An order of f orbitals can distort a crystal far more here than it really does.", "The ground state's Fermi level lies about 0.1 eV above a gap of about 0.9 eV, with 1 electron between them for every 15 atoms, and about 0.2 eV below a gap of about 0.6 eV, with 1 hole between them for every 15 atoms. It is a half-metal, with its gap in the minority spin.", "The crystal comes out as a metal with its U, which suits insulators: a U favours moments, and an order of charges or orbitals that would open a gap can be missed."]}}